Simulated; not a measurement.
{"property": "core-level binding energies and their shifts (XPS)", "surface": "Mo(110), with half a layer of O in threefold hollows (2×1)", "species": "Hf(NMe2)4 (tetrakis(dimethylamido)hafnium), adsorbed whole. Its Hf is bonded to 2 O of the surface; 1 of its N is bonded to 1 Mo of the surface; 1 of its N is bonded to 2 Mo of the surface.", "structure_from": "r²SCAN+rVV10 in our DFT code relaxed it, after a search with a learned potential. It's the lowest structure found in which the adsorbate stays whole, but the search also met a lower product of a reaction. In that functional it lies at -3.36 eV from the clean slab and the free adsorbate.", "series": ["Core levels after adsorption of compounds of Hf on Mo(110), with half a layer of O in threefold hollows (2×1), changing the ligands", "Core levels after adsorption of the compounds M(NMe2)4 on Mo(110), with half a layer of O in threefold hollows (2×1), changing the central atom M", "Core levels after adsorption of Hf(NMe2)4 on metals with adsorbed O, changing the metal, with its usual cover of O", "Core levels after adsorption of Hf(NMe2)4 on the metals, nitrides and oxides that meet in selective deposition, changing the surface"], "slab": "The slab was cut from the bulk crystal, with 4 atomic layers. The lowest 2 are held at the bulk's places. Here its cell has 64 Mo, 8 O, Hf, 8 C, 4 N and 24 H in all, on 1.12 nm², which makes 0.89 of the added species per nm². The pattern of O is borrowed from W(110).", "definition": "A binding energy is the energy that takes one electron out of that atom's core shell, with the other electrons relaxed and the nuclei held, as in the main line of an X-ray photoelectron spectrum (XPS). It counts from the Fermi level. For a shift from a gas, the clean face's work function is added. A shift is this line less the other, so that a positive one is a higher binding energy. Its initial-state part is the change in the depth of the shell's Kohn–Sham level without a hole, and its final-state part is the rest, which is negative where the hole is better screened. Satellites, multiplets and vibrations are left out.", "method": "Plane-wave PAW DFT in VASP 6.6.1, in r²SCAN, RPBE and PBEsol, all on that one structure, with a cutoff of 450 eV, real-space projectors, Gaussian smearing of 0.15 eV, a Γ-centred 3×3 mesh, and the Coulomb kernel cut off across the vacuum. The PAW files are Mo_sv, O, Hf_sv_GW, C, N_GW and H. Each energy is the difference of two self-consistent total energies, with and without the hole (ΔSCF). The hole is spherical and has no spin, and the rest of the core is frozen. The runs have no spin. The electron goes to the Fermi level. Our own classical correction, for a charge and its mirror image with the calculated dipole, takes out the repulsion of the hole's periodic images. Charges are Bader's, from critic2, and count the hole's own. They're only a rough guide to a shift, since a hole makes its atom's basin swell, and the border between two atoms of one element moves easily. So a species' gain of Bader electrons overstates what the hole draws from the slab, most of all where its atom is bonded to the surface. A bond here is a distance within about 0.4 Å of the sum of two covalent radii.", "scale": "The calculation gives only differences, so each functional is made to match one measured line of each element, which no shift depends on: Hf 4f7/2 at 14.2 eV from the Fermi level in hafnium (as given by the X-Ray Data Booklet); N 1s at 405.52 eV in NH3 gas (as given by Jana and Herbert, 2023); C 1s at 290.84 eV in CH4 gas (as given by Wang and Chong, 2025); Mo 3d5/2 at 227.9 eV from the Fermi level in molybdenum (as given by the X-Ray Data Booklet); O 1s at 539.9 eV in H2O gas (as given by Ozaki et al., 2016).", "known_errors": "Our lab check was on faces of metals, clean and with atoms or small molecules. r²SCAN missed 19 measured shifts of the substrate's own top atoms by 0.07 eV on average, or 20% of their mean size (RPBE by 0.06 eV and PBEsol by 0.06 eV), and by 0.1 at most, and had the right sign in 15 of the 15 of 0.2 eV or more. It missed 34 binding energies by 0.20 eV on average, or 0.05% (RPBE by 0.26 eV and PBEsol by 0.27 eV), and by 0.7 at most. In a change of those from one species or surface to another it missed by 0.29 eV, or 23% of the changes' mean size. That met our own marks. It had no case like this one, with such a species on this sort of substrate, so these values' errors may be larger. A transition metal's own line in a compound is less sure: r²SCAN missed 6 measured shifts of Ti, Cr, Fe and Co between gases by 0.45 eV on average, or 18% (HSE06 by 0.30 eV). The scale of Hf is set in a metallic crystal, and carries over to other materials less well. On such scales r²SCAN's binding energies of gases were off from measurements by -0.1 to +0.1 eV for Sn, -1.2 to -0.3 eV for Ti, -1.1 to -0.3 eV for Cr, +0.3 to +0.4 eV for Fe and +0.2 to +0.9 eV for Co (at most 0.3%), and no other element was tested. A distance between such a line and another element's has that error too, and shifts between like compounds should be surer. On the molecules by which we chose the PAW files, r²SCAN's shifts differed on average from those of all-electron PySCF, whose whole core relaxes, by 0.04 eV for Hf (2%; 3 molecules; 0.25 eV in the final-state part alone), 0.04 eV for N (1%; 8 molecules; 0.02 eV in the final-state part alone), 0.05 eV for C (1%; 10 molecules; 0.03 eV in the final-state part alone), 0.17 eV for Mo (3%; 4 molecules; 0.04 eV in the final-state part alone) and 0.03 eV for O (2%; 8 molecules; 0.05 eV in the final-state part alone). In tests on Al, Cu or Ru, a line moved by 0.02 eV on average and 0.07 at most with the holes twice as far apart, at the same coverage (6 holes, in PBEsol); by 0.01 eV on average and 0.02 at most with a finer k-mesh (6 holes, in PBEsol); by 0.04 eV on average and 0.14 at most with a cutoff of 600 eV and exact projectors (6 holes, in r²SCAN). At the top of a tall species the holes' distance moved one by 0.11 eV. No thicker slab of a metal was tested. No shift of a surface species from a free molecule was checked against measurements, and such a one also has the error of the face's vacuum level. The lines are for this coverage, and include the field of the species in the other cells. In three PBEsol tests outside metals, a quarter of the coverage moved a line by 0.14 to 0.37 eV, or 14 to 27% of the species' change to the vacuum level. A line also depends on its structure: bonds 0.02 Å shorter moved one molecule's Hf 4f by 0.22 eV.", "doubts_on_the_structure": ["It counts as whole, but has 1 Hf–N bond stretched by over 18%, and so has gone part of the way to a reaction."], "substrate": {"about": "Its own lines are of a hole in a supercell of 64 atoms of the bulk crystal, at the slab's calculated lattice. The scales' crystals have lattices of their own, so even a pure metal's line can differ a little from the one that sets its scale.", "binding_energy_eV": {"Mo 3d5/2": {"r²SCAN": 227.9, "RPBE": 227.9, "PBEsol": 227.9}}, "clean_face's_work_function_eV": {"r²SCAN": 5.09, "RPBE": 4.9, "PBEsol": 5.16}, "work_function_with_the_species_in_r²SCAN_eV": 3.7}, "lines": [{"line": "Hf 4f7/2", "atom": "Hf1", "which_is": "Hf in Hf(NMe2)4, bonded to 4 N, and to 2 O of the surface", "atoms_like_it_with_itself": 1, "bond_lengths_ang": {"N": [2.05, 2.05, 2.24, 2.45], "surface O": [2.18, 2.24]}, "height_over_the_clean_face's_outermost_heavy_atom_ang": 1.8, "binding_energy_eV": {"r²SCAN": 15.92, "RPBE": 15.76, "PBEsol": 15.58}, "shifts": [{"from": "free Hf(NMe2)4's Hf bonded to 4 N", "eV": {"r²SCAN": 0.82, "RPBE": 0.65, "PBEsol": 0.81}, "initial-state_part_in_r²SCAN_eV": 2.55, "final-state_part_in_r²SCAN_eV": -1.73}], "in_r²SCAN": {"bader_charge_without_and_with_the_hole_e": [2.45, 2.38], "species'_gain_of_bader_electrons_with_the_hole": 0.76, "correction_for_the_hole's_images_already_included_eV": -0.03}}, {"line": "N 1s", "atom": "N2", "which_is": "N in Hf(NMe2)4, bonded to 2 C and Hf, and to 2 Mo of the surface", "atoms_like_it_with_itself": 1, "bond_lengths_ang": {"C": [1.48, 1.49], "Hf": [2.45], "surface Mo": [2.38, 2.47]}, "height_over_the_clean_face's_outermost_heavy_atom_ang": 1.0, "binding_energy_eV": {"r²SCAN": 398.41, "RPBE": 398.46, "PBEsol": 398.62}, "shifts": [{"from": "free Hf(NMe2)4's N bonded to 2 C and Hf", "eV": {"r²SCAN": 0.55, "RPBE": 0.46, "PBEsol": 0.64}, "initial-state_part_in_r²SCAN_eV": 2.92, "final-state_part_in_r²SCAN_eV": -2.37}], "in_r²SCAN": {"bader_charge_without_and_with_the_hole_e": [-1.25, -1.19], "species'_gain_of_bader_electrons_with_the_hole": 0.51, "correction_for_the_hole's_images_already_included_eV": -0.02}}, {"line": "C 1s", "atom": "C3", "which_is": "C in Hf(NMe2)4, bonded to 3 H and N", "atoms_like_it_with_itself": 8, "bond_lengths_ang": {"H": [1.09, 1.1, 1.1], "N": [1.45]}, "height_over_the_clean_face's_outermost_heavy_atom_ang": 4.6, "doubt": "With a hole in every cell the work function is under 2 eV, so the species probably draws too many electrons. In one such test, putting the holes twice as far apart cut those by 30%, and the line by 0.11 eV. The hole draws much of an electron from the slab, although it lies over 4 Å above the surface. That state may be weak in a spectrum, whose main line would then lie higher.", "binding_energy_eV": {"r²SCAN": 286.19, "RPBE": 286.16, "PBEsol": 286.12}, "shifts": [{"from": "free Hf(NMe2)4's C bonded to 3 H and N (the mean of 8 such atoms, at 290.92 eV in r²SCAN, which lie from 290.85 to 290.98)", "eV": {"r²SCAN": 0.37, "RPBE": 0.22, "PBEsol": 0.39}, "initial-state_part_in_r²SCAN_eV": 1.42, "final-state_part_in_r²SCAN_eV": -1.05}], "in_r²SCAN": {"bader_charge_without_and_with_the_hole_e": [0.39, -0.79], "species'_gain_of_bader_electrons_with_the_hole": 0.54, "range_of_the_like_atoms'_initial-state_shifts_from_this_one_eV": [-0.29, 0.25], "correction_for_the_hole's_images_already_included_eV": -0.2}}, {"line": "N 1s", "atom": "N4", "which_is": "N in Hf(NMe2)4, bonded to 2 C and Hf, and to Mo of the surface", "atoms_like_it_with_itself": 1, "bond_lengths_ang": {"C": [1.47, 1.48], "Hf": [2.24], "surface Mo": [2.3]}, "height_over_the_clean_face's_outermost_heavy_atom_ang": 1.3, "binding_energy_eV": {"r²SCAN": 398.19, "RPBE": 398.24, "PBEsol": 398.37}, "shifts": [{"from": "free Hf(NMe2)4's N bonded to 2 C and Hf", "eV": {"r²SCAN": 0.32, "RPBE": 0.24, "PBEsol": 0.4}, "initial-state_part_in_r²SCAN_eV": 2.45, "final-state_part_in_r²SCAN_eV": -2.13}], "in_r²SCAN": {"bader_charge_without_and_with_the_hole_e": [-1.25, -1.2], "species'_gain_of_bader_electrons_with_the_hole": 0.47, "correction_for_the_hole's_images_already_included_eV": -0.03}}, {"line": "N 1s", "atom": "N5", "which_is": "N in Hf(NMe2)4, bonded to 2 C and Hf", "atoms_like_it_with_itself": 2, "bond_lengths_ang": {"C": [1.45, 1.45], "Hf": [2.05]}, "height_over_the_clean_face's_outermost_heavy_atom_ang": 3.1, "doubt": "With a hole in every cell the work function is under 2 eV, so the species probably draws too many electrons. In one such test, putting the holes twice as far apart cut those by 30%, and the line by 0.11 eV.", "binding_energy_eV": {"r²SCAN": 397.96, "RPBE": 398.0, "PBEsol": 398.13}, "shifts": [{"from": "free Hf(NMe2)4's N bonded to 2 C and Hf", "eV": {"r²SCAN": 0.1, "RPBE": 0.0, "PBEsol": 0.16}, "initial-state_part_in_r²SCAN_eV": 1.49, "final-state_part_in_r²SCAN_eV": -1.39}], "in_r²SCAN": {"bader_charge_without_and_with_the_hole_e": [-1.3, -1.19], "species'_gain_of_bader_electrons_with_the_hole": 0.45, "range_of_the_like_atoms'_initial-state_shifts_from_this_one_eV": [0.0, 0.07], "correction_for_the_hole's_images_already_included_eV": -0.17}}, {"line": "Mo 3d5/2", "atom": "Mo6", "which_is": "surface Mo bonded to O and 10 Mo, and to N of the species", "atoms_like_it_with_itself": 2, "bond_lengths_ang": {"O": [2.22], "Mo": "2.56 to 3.32", "species N": [2.3]}, "height_over_the_clean_face's_outermost_heavy_atom_ang": -0.9, "binding_energy_eV": {"r²SCAN": 228.1, "RPBE": 228.05, "PBEsol": 228.06}, "shifts": [{"from": "the substrate's own line", "eV": {"r²SCAN": 0.2, "RPBE": 0.15, "PBEsol": 0.16}, "initial-state_part_in_r²SCAN_eV": 0.39, "final-state_part_in_r²SCAN_eV": -0.19}], "in_r²SCAN": {"bader_charge_without_and_with_the_hole_e": [0.51, 0.08], "correction_for_the_hole's_images_already_included_eV": 0.0}}, {"line": "O 1s", "atom": "O7", "which_is": "surface O bonded to 3 Mo, and to Hf of the species", "atoms_like_it_with_itself": 2, "bond_lengths_ang": {"Mo": [2.05, 2.06, 2.22], "species Hf": [2.18]}, "height_over_the_clean_face's_outermost_heavy_atom_ang": 0.1, "binding_energy_eV": {"r²SCAN": 530.72, "RPBE": 530.74, "PBEsol": 530.97}, "in_r²SCAN": {"bader_charge_without_and_with_the_hole_e": [-1.21, -0.8], "correction_for_the_hole's_images_already_included_eV": 0.0}}, {"line": "Mo 3d5/2", "atom": "Mo8", "which_is": "surface Mo bonded to 2 O and 10 Mo, and to N of the species", "atoms_like_it_with_itself": 1, "bond_lengths_ang": {"O": [2.06, 2.16], "Mo": "2.51 to 3.24", "species N": [2.47]}, "height_over_the_clean_face's_outermost_heavy_atom_ang": -1.1, "binding_energy_eV": {"r²SCAN": 228.36, "RPBE": 228.32, "PBEsol": 228.33}, "shifts": [{"from": "the substrate's own line", "eV": {"r²SCAN": 0.47, "RPBE": 0.42, "PBEsol": 0.43}, "initial-state_part_in_r²SCAN_eV": 0.51, "final-state_part_in_r²SCAN_eV": -0.04}], "in_r²SCAN": {"bader_charge_without_and_with_the_hole_e": [0.61, 0.16], "correction_for_the_hole's_images_already_included_eV": 0.0}}], "agreement_of_the_functionals": {"shifts_whose_sign_they_agree_on": 6, "shifts_whose_sign_they_disagree_on": 0, "other_shifts_within_0.1_eV_of_zero_in_one_or_more": 1, "their_mean_span": "0.13 eV, or 32% of the shifts' mean size"}, "clean_face's_top_atoms'_binding_energies_in_r²SCAN_eV": ["O bonded to 3 Mo, 0.0 Å deep: 530.12", "Mo bonded to 2 O and 10 Mo, 1.1 Å deep: 228.29", "Mo bonded to O and 10 Mo, 1.2 Å deep: 228.05", "Mo bonded to 14 Mo, 3.4 Å deep: 228.01"], "structure": {"about": "In Å, with z along the outward normal. The atoms with lines are numbered, and the rest of the species and the slab's nearest atoms follow.", "cell_ang": [[10.891, 0.0, 0.0], [-3.63, 10.268, 0.0], [0.0, 0.0, 24.0]], "atoms": ["Hf1 0.00 0.00 0.00", "N2 2.26 0.44 -0.84", "C3 -0.74 1.26 2.75", "N4 -2.17 -0.18 -0.52", "N5 0.33 -1.58 1.27", "Mo6 -2.02 0.26 -2.78", "O7 -0.39 1.31 -1.71", "Mo8 0.94 0.31 -2.93", "N -0.25 1.48 1.40", "C -0.19 2.91 1.13", "H -0.02 1.62 3.50", "H -1.68 1.82 2.91", "H -0.94 0.21 2.94", "H -1.16 3.38 1.32", "H 0.07 3.12 0.10", "H 0.55 3.40 1.78", "C 0.11 -2.98 1.00", "C 1.01 -1.44 2.55", "H -0.56 -3.44 1.74", "H -0.33 -3.13 0.01", "H 1.05 -3.54 1.01", "H 1.27 -0.40 2.76", "H 1.95 -2.03 2.55", "H 0.40 -1.82 3.38", "C -2.94 0.93 0.08", "C -2.73 -1.43 0.03", "H -2.89 0.88 1.18", "H -4.00 0.87 -0.20", "H -2.55 1.90 -0.23", "H -2.54 -1.47 1.11", "H -3.80 -1.50 -0.13", "H -2.26 -2.30 -0.42", "C 2.57 1.73 -0.19", "C 3.01 -0.60 -0.09", "H 2.03 2.55 -0.67", "H 2.25 1.72 0.86", "H 3.64 1.95 -0.23", "H 2.70 -1.60 -0.38", "H 4.09 -0.50 -0.24", "H 2.83 -0.48 0.99", "Mo -0.02 2.85 -3.00", "O 0.31 -1.37 -1.74", "O 5.77 -1.39 -1.86", "O -5.92 1.22 -1.81", "Mo 3.45 0.32 -2.89", "O -6.84 3.79 -1.86", "Mo 2.59 3.00 -3.07", "O -1.43 3.78 -1.86", "Mo -4.57 0.25 -2.98", "O -2.36 6.33 -1.84", "Mo -1.09 -2.21 -3.06", "Mo 1.78 1.58 -5.21", "Mo 1.75 -2.31 -2.97", "Mo -0.06 -0.97 -5.16", "Mo -2.86 2.93 -3.05", "Mo -2.76 -0.96 -5.21", "O -4.19 -3.95 -1.84", "Mo -0.93 1.58 -5.15", "Mo -3.69 -2.33 -2.98", "Mo 2.66 -0.97 -5.22", "Mo 4.34 -2.20 -3.06", "Mo -3.65 1.58 -5.21", "Mo -5.45 2.81 -2.98", "Mo -3.78 5.49 -3.02"]}, "run_times": ["the ground state of a slab in VASP, in PBEsol and then RPBE and then r²SCAN (109 atoms): 4,784 s on 16 vCPUs (AMD EPYC).", "a core hole of a slab in VASP, in PBEsol and then RPBE and then r²SCAN, 8 runs (109 atoms): 2,608 to 18,303 s each on 16 vCPUs (AMD EPYC, Intel Xeon)."]}